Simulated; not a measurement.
{"formula": "AlPO4", "space_group": "P3_121", "property": "Seebeck coefficient against doping and temperature", "of": {"carriers": "holes"}, "method": {"name": "Boltzmann equation at a constant relaxation time, on r²SCAN's bands with spin–orbit coupling", "program": "The DFT code and BoltzTraP2 26.3.1", "known_error": "In our only tests with gaps over 1 eV in r²SCAN, on three oxides and TiCoSb, whose gaps reach 2.2 eV, it fell short of all 14 measured coefficients, typically by a third. Our checks add no k-points between the lines that a note describes, so a value can occasionally be off by several times what they show, above all where many bands cross near an edge, as in a supercell."}, "notes": ["Each mass is that of one parabolic band with as many holes and the same conductivity or Seebeck coefficient.", "The values without an axis are for grains of all orientations side by side.", "While one sign of carrier conducts, the coefficient depends on how the relaxation time changes with energy, and not on its length. The second set of values has scattering in proportion to the density of states, which in doped crystals missed measurements by more, nearly always falling short, and sometimes had the wrong sign.", "Doping only moves the Fermi level in the static crystal's bands, which is crude at 10²¹ per cm³. Phonon drag and polarons are left out, and whether the crystal can be so doped or so heated isn't calculated.", "The remaining notes are on the crystal's structure and ground state.", "The gap in r²SCAN is typically 20 to 30% too narrow, by our tests."], "caution": "Some of these results are doubtful; see the notes after them.", "values": {"net_doping_per_cm3": [1e+18, 1e+19, 1e+20, 1e+21], "seebeck_coefficient_microvolt_per_K": {"300 K": [794, 596, 398, 200], "600 K": [850, 652, 453, 255], "900 K": [881, 683, 484, 286]}, "seebeck_coefficient_with_scattering_by_density_of_states_microvolt_per_K": {"300 K": [755, 557, 360, 174], "600 K": [842, 643, 445, 250], "900 K": [883, 685, 486, 289]}, "seebeck_coefficient_by_axis_microvolt_per_K": {"a": {"300 K": [802, 604, 405, 208], "600 K": [867, 668, 470, 273], "900 K": [899, 700, 502, 304]}, "c": {"300 K": [790, 592, 394, 196], "600 K": [841, 642, 444, 245], "900 K": [870, 672, 473, 275]}}, "conductivity_over_relaxation_time_1e18_per_ohm_m_s": {"300 K": [0.0038, 0.038, 0.38, 3.5], "600 K": [0.0026, 0.026, 0.25, 2.4], "900 K": [0.002, 0.02, 0.2, 2.0]}, "conductivity_over_relaxation_time_by_axis_1e18_per_ohm_m_s": {"a": {"300 K": [0.0018, 0.018, 0.18, 1.7], "600 K": [0.0014, 0.014, 0.14, 1.3], "900 K": [0.0012, 0.012, 0.12, 1.2]}, "c": {"300 K": [0.0077, 0.077, 0.76, 7.0], "600 K": [0.0049, 0.049, 0.49, 4.7], "900 K": [0.0037, 0.037, 0.37, 3.6]}}, "fermi_level_below_the_valence_band_top_eV": {"300 K": [-0.18, -0.12, -0.06, 0.0], "600 K": [-0.42, -0.3, -0.18, -0.06], "900 K": [-0.67, -0.49, -0.31, -0.13]}, "conductivity_mass_in_electron_masses": {"300 K": [7.4, 7.5, 7.5, 8.1], "600 K": [11, 11, 11, 12], "900 K": [14, 14, 14, 14]}, "seebeck_mass_in_electron_masses": {"300 K": [10, 10, 10, 9.6], "600 K": [7.9, 7.9, 7.9, 7.6], "900 K": [6.7, 6.7, 6.7, 6.5]}, "highest_power_factor_over_relaxation_time_1e10_W_per_m_K2_s": {"300 K": 14, "600 K": 16, "900 K": 16}, "doping_at_that_power_factor_per_cm3": {"300 K": 1e+21, "600 K": 1e+21, "900 K": 1e+21}, "seebeck_coefficient_at_that_power_factor_microvolt_per_K": {"300 K": 200, "600 K": 255, "900 K": 286}, "gap_of_these_bands_eV": 6.53}, "structure": {"cell": {"a": 4.952, "c": 10.972}, "sites": [["Al", "3a", 0.4658, 0, "1/3"], ["P", "3b", 0.4659, 0, "5/6"], ["O", "6c", 0.1229, 0.7069, 0.2694], ["O", "6c", 0.1557, 0.7413, 0.7833]], "relaxed_in": "r²SCAN", "starting_structure": "a measured one from the Crystallography Open Database"}, "ground_state": {"method": "r²SCAN", "program": "dft", "energy_above_hull_meV_per_atom": 0, "magnetic_order": "none"}, "notes_on_the_results": {"notes": ["The holes are so heavy that they may hop rather than move in bands, which the calculation assumes.", "The bands have a gap of 6.53 eV, against a gap of 6.53 eV without spin–orbit coupling.", "Within 0.3 eV of their top, the valence bands have maxima at K (2 valleys), at a point near k = (0.11, 0.11, 0.5) (one valley, 0.08 eV lower), at a point near k = (0, 0, 0.31) (2 valleys, in one spin–orbit branch, 0.14 eV lower), at A (one valley, in one spin–orbit branch, 0.18 eV lower) and further off at other points. Here k is in the reciprocal axes of the conventional cell. Valleys with a barrier of under 15 meV between them count as one. Where the coupling parts the spins, a valley that is named for a point may lie beside it. Where two bands cross, the interpolation can make the crossing look like a valley.", "The sums count the calculated bands' states within 1.2 eV of the band edges, with BoltzTraP2's limit on the Fermi function's argument (fd._FD_XMAX) set to 60. For the second set, our script finds the mean squared velocity at each energy in bins of 0.005 meV, on up to eight randomly shifted k-meshes.", "BoltzTraP2 interpolated the bands from 186 k-points that symmetry leaves distinct, and misses further points near the edges by about 1 meV. The crystal's lattice planes lie up to 11.0 Å apart, so each k-point near a band edge was put on a line of 12 across the zone, at right angles to those planes. As a check, the sums were repeated with lines of half as many, and with a Fourier series that is smoother from one line to the next, each time with other random shifts. That changes the given tables of Seebeck coefficients and conductivities by 3% or less, with a coefficient's size taken as at least 86 μV/K and at most 500.", "The highest power factor is sought among the dopings of 10¹⁷ to 10²¹ per cm³ that give the coefficient the carriers' own sign, and leave the Fermi level within 0.5 eV of the gap. At 300, 600 and 900 K it is still rising at one of those limits."]}, "run_times": {"this_property": ["r²SCAN+SOC single point with band energies, 3 runs (18 atoms, 75 k-points): from 8 s (bands at 3 k-points) to 32 s (bands at 65 k-points) on 16 vCPUs (AMD EPYC), summing to 53 s.", "r²SCAN+SOC single point with band energies (18 atoms, 75 k-points, bands at 133 k-points): 3.4 min on 16 vCPUs (Intel Xeon).", "BoltzTraP2, band interpolation and Boltzmann transport, 3 runs (18 atoms, 22 bands): from 52 s (105 irreducible k-points) to 55 s (186 irreducible k-points) on 4 vCPUs (AMD EPYC), summing to 2.7 min.", "BoltzTraP2, band interpolation and search for valleys (18 atoms, 22 bands, 59 irreducible k-points): 2 s on 4 vCPUs (AMD EPYC).", "Together these used 79 vCPU-minutes."]}}